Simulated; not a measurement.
{"material": "Sc on AlN(10-10)", "family": "contacts to nitride semiconductors", "design": {"semiconductor": "AlN", "face": "(10-10)", "contact": "Sc"}, "name": "Sc on AlN(10-10)", "semiconductor": "AlN", "semiconductor_face": "(10-10)", "contact": "Sc", "contact_structure": "hcp", "contact_space_group": "P6_3/mmc", "spin": "none, so any magnetic order is left out", "terminating_element": null, "segregated_element": null, "method": "Periodic cells of alternating semiconductor and contact, each with two interfaces and its own orientation of the contact, which takes the strain. The learned potential PET-MAD chose each cell's endings and arrangement. Our DFT code then relaxed all but the semiconductor's middle in r²SCAN (PAW, 480 eV). A barrier joins r²SCAN's Fermi level to the bulk's HSE06 band edges through the electrostatic potential in that middle, with spin–orbit coupling in the valence edge. It and the interface energy are means of the cell's two interfaces. The interface energy is against the bulk semiconductor and the strained contact, whose strain energy is the learned potential's, at the chemical potentials given, which are in the middle of any range that is left free, and against the pure element for any added atoms. That with no reservoir has each cell at the potentials that favour it least, of those that the two crystals allow. A relaxation has settled once its forces are under 0.12 eV/Å and the next step promises under 0.03 eV, or once they are under 0.35 eV/Å and two steps have gained under 0.03 eV.", "check_against_measurements": {"summary": "This method failed its comparison with measurements on such contacts. Against published electron barriers of 13 contacts on GaN and AlN, it was 1.16 eV off (root mean square), though studies of n-type and p-type layers differ by more than that among themselves. Within one study, the difference between two contacts was 1.00 eV off, which is worse than the 0.42 eV of predicting none. AlGaN₂, BN, most compounds and interface energies are unchecked. That comparison came before the search was made to favour stoichiometric faces, and a rerun of most of its cases was still worse than predicting none. The calculated gaps of GaN and AlN are 3.15 and 5.61 eV, against a measured 3.43 (Liu et al., MRS Proceedings) and 6.02 (Physical Review B 82, 075208, 2010). So these values are this method's, and aren't known to be a real contact's.", "properties": {}}, "notes": ["every interface is clean and at 0 K; the search lets the outer 3 to 4 Å of each crystal mix, which for a reactive metal can take up most or all of the contact, as that may be only 11 Å thick", "the search is short and can miss the lowest arrangement, and the barriers have no image lowering or band bending", "the k-mesh is shifted to leave out the zone's centre, so states at a band's very edge aren't sampled; a negative barrier means that the Fermi level lies in the band, and its size is rough", "VASP supplied the band edges' small steps from the k-mesh to the true extrema, and the spin–orbit shift", "in choosing the cells, any more or less N than a stoichiometric face has was priced at whichever end of the semiconductor's range of chemical potentials favours it least"], "caution": "Some of these results are doubtful; see the notes after them.", "electron_barrier_eV": 2.19, "hole_barrier_eV": 3.42, "hse06_band_gap_eV": 5.61, "interface_energy_J_per_m2": 0.29, "interface_energy_with_no_reservoir_J_per_m2": 0.5, "values_are": "means over the cells", "cells_without_a_result": 0, "barrier_standard_error_eV": 0.16, "barrier_standard_error_is": "from the 0.27 eV by which such a contact's cells usually scatter", "chemical_potentials_against_the_elements_eV": {"Al": -1.63, "N": -1.63, "Sc": 0.0}, "cells": [{"contact_face": "(10-10)", "contact_strains_percent": [-4.1, -6.7], "area_angstrom2": 30.9, "formula": "Al38N39Sc18", "electron_barrier_eV": 2.32, "hole_barrier_eV": 3.29, "interface_energy_J_per_m2": -0.46, "rough_electron_barriers_at_the_semiconductors_upper_and_lower_faces_from_the_field_in_its_middle_eV": [2.25, 2.38], "k_mesh": [6, 6, 1], "largest_force_eV_per_angstrom": 0.039, "relaxation_settled": true, "thickest_mixed_layer_angstrom": 3.0, "contact_atoms": 18, "contact_atoms_over_3.6_angstrom_from_the_semiconductors": 6, "structure_from_the_learned_potential": {"lattice_angstrom": [[3.106, 4.974, 0.0], [-3.106, 4.974, 0.0], [0.135, -0.113, 39.355]], "species": ["Sc", "Sc", "Al", "Sc", "Sc", "Sc", "Sc", "N", "N", "Al", "N", "N", "Al", "Al", "N", "N", "Al", "Al", "N", "N", "Al", "Al", "Al", "N", "Al", "N", "Al", "N", "Al", "N", "Al", "N", "Al", "N", "Al", "N", "Al", "N", "Al", "N", "Al", "N", "Al", "N", "Al", "N", "Al", "N", "Al", "N", "Al", "N", "Al", "N", "Al", "N", "Al", "N", "Al", "N", "Al", "N", "Al", "Al", "N", "N", "Al", "Al", "N", "N", "Al", "N", "Al", "N", "Al", "Al", "N", "N", "N", "N", "Al", "Al", "N", "Sc", "Sc", "Sc", "Sc", "Sc", "Sc", "Sc", "Sc", "Sc", "Sc", "Sc", "Sc"], "cartesian_positions_angstrom": [[0.007, 2.792, -16.087], [0.007, 7.981, -16.063], [0.007, 0.423, -14.435], [0.006, 5.378, -14.449], [1.561, 2.905, -13.145], [-1.543, 2.91, -13.141], [-0.001, 0.261, -11.472], [-0.002, 8.052, -11.419], [-0.003, 2.912, -11.326], [-0.001, 4.914, -11.28], [-1.462, 5.581, -10.303], [1.461, 5.582, -10.304], [-1.493, 7.47, -10.304], [1.489, 7.47, -10.303], [-1.561, 3.088, -8.543], [1.559, 3.088, -8.544], [-1.544, 4.986, -8.508], [1.542, 4.986, -8.509], [-0.001, 0.601, -7.64], [-0.001, 5.57, -7.61], [-0.001, 2.495, -7.626], [-0.001, 7.466, -7.607], [0.0, 4.983, -5.813], [-0.0, 3.084, -5.847], [0.0, 0.018, -5.822], [-0.0, 8.066, -5.84], [-1.553, 2.501, -4.931], [1.553, 5.576, -4.931], [1.553, 2.501, -4.931], [-1.553, 5.576, -4.931], [1.553, 4.988, -3.138], [1.553, 3.089, -3.138], [-1.553, 4.988, -3.138], [-1.553, 3.089, -3.138], [0.0, 2.501, -2.242], [0.0, 0.602, -2.242], [0.0, 7.475, -2.242], [0.0, 5.576, -2.242], [0.0, 0.014, -0.448], [0.0, 8.062, -0.448], [0.0, 4.988, -0.448], [0.0, 3.089, -0.448], [1.553, 2.501, 0.448], [-1.553, 5.576, 0.448], [-1.553, 2.501, 0.448], [1.553, 5.576, 0.448], [-1.553, 4.988, 2.242], [-1.553, 3.089, 2.242], [1.553, 4.988, 2.242], [1.553, 3.089, 2.242], [0.0, 7.475, 3.138], [0.0, 5.576, 3.138], [0.0, 2.501, 3.138], [0.0, 0.602, 3.138], [0.0, 4.988, 4.931], [0.0, 3.089, 4.931], [0.0, 0.014, 4.931], [0.0, 8.062, 4.931], [-1.553, 2.5, 5.821], [1.553, 5.575, 5.838], [1.553, 2.5, 5.821], [-1.553, 5.575, 5.838], [-1.552, 4.985, 7.62], [1.554, 4.985, 7.621], [1.554, 3.087, 7.622], [-1.551, 3.087, 7.622], [0.002, 7.473, 8.504], [0.002, 2.499, 8.504], [0.0, 5.574, 8.537], [0.001, 0.602, 8.537], [0.001, 4.974, 10.31], [0.003, 8.061, 10.305], [0.002, 9.953, 10.313], [0.004, 3.083, 10.309], [1.556, 7.479, 11.191], [-1.548, 7.476, 11.192], [1.55, 5.58, 11.24], [-1.549, 5.578, 11.247], [-1.559, 3.101, 12.962], [1.579, 3.091, 12.966], [1.594, 4.978, 13.01], [-1.599, 4.983, 13.021], [0.004, 5.274, 14.17], [0.02, 7.477, 14.167], [0.012, 2.923, 14.242], [1.638, 5.24, 16.062], [-1.357, 5.304, 16.075], [0.146, 7.831, 17.39], [0.13, 2.704, 17.428], [0.139, 0.293, 19.17], [0.142, 5.278, 19.071], [-1.416, 2.788, 20.294], [1.692, 2.784, 20.286], [1.667, 5.27, 22.137], [-1.38, 5.275, 22.141]]}, "structure_relaxed_in_r2scan": {"lattice_angstrom": [[3.106, 4.974, 0.0], [-3.106, 4.974, 0.0], [0.096, -0.099, 39.402]], "species": ["Sc", "Sc", "Al", "Sc", "Sc", "Sc", "Sc", "N", "N", "Al", "N", "N", "Al", "Al", "N", "N", "Al", "Al", "N", "N", "Al", "Al", "Al", "N", "Al", "N", "Al", "N", "Al", "N", "Al", "N", "Al", "N", "Al", "N", "Al", "N", "Al", "N", "Al", "N", "Al", "N", "Al", "N", "Al", "N", "Al", "N", "Al", "N", "Al", "N", "Al", "N", "Al", "N", "Al", "N", "Al", "N", "Al", "Al", "N", "N", "Al", "Al", "N", "N", "Al", "N", "Al", "N", "Al", "Al", "N", "N", "N", "N", "Al", "Al", "N", "Sc", "Sc", "Sc", "Sc", "Sc", "Sc", "Sc", "Sc", "Sc", "Sc", "Sc", "Sc"], "cartesian_positions_angstrom": [[-0.001, 2.782, -16.086], [-0.001, 7.971, -16.066], [0.004, 0.414, -14.449], [0.005, 5.378, -14.447], [1.561, 2.909, -13.143], [-1.556, 2.911, -13.142], [-0.0, 0.288, -11.487], [-0.0, 8.071, -11.379], [-0.001, 2.907, -11.301], [-0.0, 4.952, -11.337], [-1.453, 5.589, -10.293], [1.453, 5.589, -10.293], [-1.495, 7.475, -10.305], [1.494, 7.475, -10.304], [-1.559, 3.095, -8.528], [1.559, 3.095, -8.528], [-1.541, 4.994, -8.529], [1.54, 4.994, -8.529], [-0.0, 0.605, -7.636], [-0.0, 5.575, -7.601], [-0.0, 2.499, -7.635], [-0.0, 7.471, -7.616], [-0.0, 4.985, -5.824], [-0.0, 3.085, -5.835], [-0.0, 0.02, -5.836], [-0.0, 8.068, -5.828], [-1.553, 2.501, -4.931], [1.553, 5.576, -4.931], [1.553, 2.501, -4.931], [-1.553, 5.576, -4.931], [1.553, 4.988, -3.138], [1.553, 3.089, -3.138], [-1.553, 4.988, -3.138], [-1.553, 3.089, -3.138], [0.0, 2.501, -2.242], [0.0, 0.602, -2.242], [0.0, 7.475, -2.242], [0.0, 5.576, -2.242], [0.0, 0.014, -0.448], [0.0, 8.062, -0.448], [0.0, 4.988, -0.448], [0.0, 3.089, -0.448], [1.553, 2.501, 0.448], [-1.553, 5.576, 0.448], [-1.553, 2.501, 0.448], [1.553, 5.576, 0.448], [-1.553, 4.988, 2.242], [-1.553, 3.089, 2.242], [1.553, 4.988, 2.242], [1.553, 3.089, 2.242], [0.0, 7.475, 3.138], [0.0, 5.576, 3.138], [0.0, 2.501, 3.138], [0.0, 0.602, 3.138], [0.0, 4.988, 4.931], [0.0, 3.089, 4.931], [0.0, 0.014, 4.931], [0.0, 8.062, 4.931], [-1.552, 2.501, 5.827], [1.553, 5.575, 5.832], [1.553, 2.501, 5.827], [-1.553, 5.575, 5.832], [-1.552, 4.986, 7.627], [1.555, 4.986, 7.627], [1.555, 3.088, 7.619], [-1.551, 3.088, 7.619], [0.002, 7.475, 8.517], [0.003, 2.503, 8.518], [0.001, 5.575, 8.53], [0.002, 0.603, 8.531], [0.002, 4.981, 10.324], [0.003, 8.064, 10.301], [0.003, 9.957, 10.324], [0.004, 3.089, 10.306], [1.555, 7.483, 11.213], [-1.548, 7.483, 11.215], [1.552, 5.584, 11.23], [-1.548, 5.583, 11.235], [-1.562, 3.105, 12.965], [1.582, 3.106, 12.967], [1.587, 4.988, 13.012], [-1.582, 4.986, 13.02], [0.007, 5.303, 14.128], [0.014, 7.538, 14.214], [0.012, 2.936, 14.263], [1.576, 5.282, 16.047], [-1.424, 5.297, 16.049], [0.085, 7.899, 17.385], [0.084, 2.664, 17.426], [0.089, 0.298, 19.209], [0.09, 5.291, 18.978], [-1.461, 2.796, 20.325], [1.64, 2.79, 20.323], [1.588, 5.276, 22.124], [-1.394, 5.279, 22.126]]}}, {"contact_face": "(10-11)", "contact_strains_percent": [4.7, -0.4], "area_angstrom2": 61.8, "formula": "Al72N72Sc35", "electron_barrier_eV": 1.89, "hole_barrier_eV": 3.72, "interface_energy_J_per_m2": 0.67, "k_mesh": [4, 4, 1], "largest_force_eV_per_angstrom": 0.088, "relaxation_settled": true, "thickest_mixed_layer_angstrom": 2.2, "contact_atoms": 35, "contact_atoms_over_3.6_angstrom_from_the_semiconductors": 17, "structure_from_the_learned_potential": {"lattice_angstrom": [[6.212, 4.974, 0.0], [-6.212, 4.974, 0.0], [-3.557, 0.803, 38.693]], "species": ["Sc", "Sc", "Sc", "Sc", "Sc", "Sc", "Al", "Sc", "Sc", "Sc", "Sc", "Sc", "N", "Al", "N", "N", "N", "Al", "Al", "N", "N", "N", "N", "Al", "Al", "Al", "Al", "Al", "Al", "Al", "N", "N", "Al", "N", "N", "N", "N", "N", "N", "Al", "Al", "Al", "Al", "Al", "N", "Al", "N", "Al", "N", "Al", "N", "Al", "N", "Al", "N", "Al", "N", "Al", "N", "Al", "N", "Al", "N", "Al", "N", "Al", "N", "Al", "N", "Al", "N", "Al", "N", "Al", "N", "Al", "N", "Al", "N", "Al", "N", "Al", "N", "Al", "N", "Al", "N", "Al", "N", "Al", "N", "Al", "N", "Al", "N", "Al", "N", "Al", "N", "Al", "N", "Al", "N", "Al", "N", "Al", "N", "Al", "N", "Al", "N", "Al", "N", "Al", "N", "Al", "N", "Al", "N", "Al", "N", "Al", "N", "Al", "Al", "Al", "Al", "N", "N", "N", "N", "N", "Al", "N", "Al", "N", "Al", "Al", "N", "Al", "Al", "N", "Al", "N", "Al", "N", "N", "Al", "Al", "Al", "N", "N", "N", "N", "Sc", "Sc", "Sc", "Sc", "Sc", "Al", "Sc", "Sc", "Sc", "Sc", "Sc", "Sc", "Sc", "Sc", "Sc", "Sc", "Sc", "Sc", "Sc", "Sc", "Sc", "Sc", "Sc", "Sc", "Sc"], "cartesian_positions_angstrom": [[2.754, 3.476, -15.815], [2.728, 6.948, -15.784], [-0.148, 1.837, -15.351], [-0.158, 8.537, -15.291], [-3.433, 5.225, -15.174], [-0.048, 5.21, -15.155], [3.93, 5.212, -13.833], [-1.69, 3.194, -13.069], [1.615, 3.266, -12.984], [-1.633, 7.055, -12.978], [1.599, 6.909, -12.898], [6.195, 5.039, -11.648], [-0.007, 7.89, -11.382], [-3.126, 4.963, -11.299], [0.002, 3.03, -11.305], [-3.102, 3.031, -11.304], [3.085, 3.021, -11.262], [-0.015, 4.978, -11.238], [3.148, 4.943, -11.201], [1.563, 5.593, -10.369], [-1.571, 5.575, -10.361], [-4.637, 5.525, -10.351], [4.656, 5.544, -10.303], [-1.557, 2.448, -10.287], [1.553, 2.427, -10.274], [1.54, 7.516, -10.266], [-1.545, 7.484, -10.263], [-4.664, 4.981, -8.518], [1.556, 4.98, -8.517], [-1.564, 4.976, -8.517], [-1.554, 3.083, -8.542], [1.549, 3.082, -8.54], [4.671, 4.98, -8.5], [1.548, 8.06, -8.513], [-1.549, 8.056, -8.513], [-0.002, 5.565, -7.65], [-3.109, 5.571, -7.639], [3.103, 5.568, -7.636], [0.005, 0.603, -7.628], [-0.003, 2.497, -7.61], [3.109, 7.464, -7.609], [-3.109, 7.465, -7.607], [-0.001, 7.461, -7.599], [-0.0, 4.986, -5.819], [-0.0, 3.091, -5.843], [-3.106, 4.987, -5.818], [-3.105, 3.088, -5.843], [3.105, 4.986, -5.816], [3.105, 3.088, -5.842], [0.002, 0.014, -5.814], [0.0, 8.061, -5.838], [-1.553, 2.501, -4.931], [4.659, 5.576, -4.931], [1.553, 7.475, -4.931], [1.553, 5.576, -4.931], [1.553, 2.501, -4.931], [-4.659, 5.576, -4.931], [-1.553, 7.475, -4.931], [-1.553, 5.576, -4.931], [1.553, 4.988, -3.138], [1.553, 3.089, -3.138], [-1.553, 4.988, -3.138], [-1.553, 3.089, -3.138], [4.659, 4.988, -3.138], [-1.553, 8.062, -3.138], [-4.659, 4.988, -3.138], [1.553, 8.062, -3.138], [0.0, 2.501, -2.242], [0.0, 0.602, -2.242], [-3.106, 2.501, -2.242], [3.106, 5.576, -2.242], [3.106, 2.501, -2.242], [-3.106, 5.576, -2.242], [0.0, 7.475, -2.242], [0.0, 5.576, -2.242], [3.106, 4.988, -0.448], [3.106, 3.089, -0.448], [0.0, 4.988, -0.448], [0.0, 3.089, -0.448], [0.0, 0.014, -0.448], [0.0, 8.062, -0.448], [-3.106, 4.988, -0.448], [-3.106, 3.089, -0.448], [1.553, 2.501, 0.448], [-4.659, 5.576, 0.448], [-1.553, 2.501, 0.448], [4.659, 5.576, 0.448], [-1.553, 7.475, 0.448], [-1.553, 5.576, 0.448], [1.553, 7.475, 0.448], [1.553, 5.576, 0.448], [4.659, 4.988, 2.242], [-1.553, 8.062, 2.242], [1.553, 4.988, 2.242], [1.553, 3.089, 2.242], [-4.659, 4.988, 2.242], [1.553, 8.062, 2.242], [-1.553, 4.988, 2.242], [-1.553, 3.089, 2.242], [3.106, 2.501, 3.138], [-3.106, 5.576, 3.138], [0.0, 2.501, 3.138], [0.0, 0.602, 3.138], [0.0, 7.475, 3.138], [0.0, 5.576, 3.138], [-3.106, 2.501, 3.138], [3.106, 5.576, 3.138], [0.0, 0.014, 4.931], [0.0, 8.062, 4.931], [3.106, 4.988, 4.931], [3.106, 3.089, 4.931], [-3.106, 4.988, 4.931], [-3.106, 3.089, 4.931], [0.0, 4.988, 4.931], [0.0, 3.089, 4.931], [-1.554, 7.474, 5.818], [-1.554, 5.576, 5.842], [1.556, 2.501, 5.813], [-4.657, 5.575, 5.838], [1.554, 7.475, 5.819], [1.554, 5.579, 5.843], [-1.555, 2.5, 5.816], [4.655, 5.576, 5.843], [-4.65, 4.979, 7.605], [-1.556, 4.982, 7.612], [4.647, 4.979, 7.613], [1.562, 4.986, 7.615], [1.561, 3.091, 7.621], [-1.556, 3.085, 7.63], [-1.556, 8.058, 7.634], [1.56, 8.056, 7.646], [0.001, 0.601, 8.5], [0.01, 2.495, 8.483], [0.002, 5.578, 8.529], [-0.004, 7.471, 8.502], [-3.109, 5.569, 8.541], [-3.112, 7.471, 8.519], [3.115, 7.463, 8.519], [3.104, 5.568, 8.568], [0.006, 9.983, 10.246], [0.006, 4.934, 10.262], [-0.006, 3.062, 10.279], [-3.114, 4.995, 10.309], [3.131, 3.07, 10.327], [3.111, 4.952, 10.345], [-0.004, 8.074, 10.338], [-3.085, 3.085, 10.366], [-1.505, 2.485, 11.217], [-1.56, 7.439, 11.222], [1.552, 7.483, 11.237], [-1.532, 5.513, 11.294], [4.658, 5.544, 11.304], [1.529, 5.542, 11.328], [-4.676, 5.388, 11.368], [1.54, 2.531, 11.59], [-0.122, 9.582, 12.909], [-0.066, 5.63, 12.98], [-3.116, 4.462, 13.154], [3.207, 5.911, 13.258], [-0.606, 2.795, 13.773], [-2.426, 7.681, 14.161], [1.074, 7.688, 15.356], [1.209, 1.073, 15.521], [1.268, 4.338, 15.588], [-1.62, 5.736, 15.999], [4.606, 4.606, 16.02], [-1.865, 2.691, 16.184], [2.663, 2.691, 17.973], [-3.685, 4.363, 18.07], [2.536, 6.005, 18.085], [-0.278, 7.675, 18.411], [-0.287, 4.34, 18.514], [-0.265, 1.048, 18.488], [-2.249, 6.027, 20.523], [-2.234, 2.643, 20.562], [3.984, 4.398, 20.569], [1.089, 6.019, 20.93], [1.136, 2.659, 20.994], [-5.098, 4.389, 21.004]]}, "structure_relaxed_in_r2scan": {"lattice_angstrom": [[6.212, 4.974, 0.0], [-6.212, 4.974, 0.0], [-3.386, 0.802, 38.57]], "species": ["Sc", "Sc", "Sc", "Sc", "Sc", "Sc", "Al", "Sc", "Sc", "Sc", "Sc", "Sc", "N", "Al", "N", "N", "N", "Al", "Al", "N", "N", "N", "N", "Al", "Al", "Al", "Al", "Al", "Al", "Al", "N", "N", "Al", "N", "N", "N", "N", "N", "N", "Al", "Al", "Al", "Al", "Al", "N", "Al", "N", "Al", "N", "Al", "N", "Al", "N", "Al", "N", "Al", "N", "Al", "N", "Al", "N", "Al", "N", "Al", "N", "Al", "N", "Al", "N", "Al", "N", "Al", "N", "Al", "N", "Al", "N", "Al", "N", "Al", "N", "Al", "N", "Al", "N", "Al", "N", "Al", "N", "Al", "N", "Al", "N", "Al", "N", "Al", "N", "Al", "N", "Al", "N", "Al", "N", "Al", "N", "Al", "N", "Al", "N", "Al", "N", "Al", "N", "Al", "N", "Al", "N", "Al", "N", "Al", "N", "Al", "N", "Al", "Al", "Al", "Al", "N", "N", "N", "N", "N", "Al", "N", "Al", "N", "Al", "Al", "N", "Al", "Al", "N", "Al", "N", "Al", "N", "N", "Al", "Al", "Al", "N", "N", "N", "N", "Sc", "Sc", "Sc", "Sc", "Sc", "Al", "Sc", "Sc", "Sc", "Sc", "Sc", "Sc", "Sc", "Sc", "Sc", "Sc", "Sc", "Sc", "Sc", "Sc", "Sc", "Sc", "Sc", "Sc", "Sc"], "cartesian_positions_angstrom": [[2.78, 3.483, -15.865], [2.681, 6.952, -15.769], [-0.177, 1.859, -15.288], [-0.158, 8.525, -15.29], [-3.466, 5.273, -15.132], [-0.011, 5.211, -15.097], [3.898, 5.216, -13.82], [-1.702, 3.214, -13.086], [1.627, 3.275, -13.013], [-1.616, 7.067, -12.974], [1.616, 6.913, -12.862], [6.184, 5.04, -11.67], [-0.004, 7.915, -11.337], [-3.125, 4.99, -11.317], [0.002, 3.047, -11.279], [-3.1, 3.058, -11.27], [3.091, 3.025, -11.223], [-0.002, 4.999, -11.265], [3.152, 4.949, -11.222], [1.569, 5.618, -10.346], [-1.561, 5.588, -10.354], [-4.639, 5.533, -10.343], [4.656, 5.552, -10.29], [-1.555, 2.459, -10.304], [1.547, 2.436, -10.29], [1.544, 7.536, -10.259], [-1.542, 7.495, -10.263], [-4.664, 4.993, -8.54], [1.559, 4.992, -8.543], [-1.561, 4.987, -8.546], [-1.554, 3.089, -8.53], [1.55, 3.089, -8.528], [4.673, 4.988, -8.517], [1.549, 8.073, -8.491], [-1.546, 8.065, -8.494], [-0.001, 5.57, -7.641], [-3.106, 5.576, -7.634], [3.106, 5.573, -7.626], [0.008, 0.61, -7.622], [-0.002, 2.506, -7.621], [3.111, 7.471, -7.617], [-3.11, 7.473, -7.618], [0.001, 7.467, -7.604], [-0.0, 4.988, -5.833], [-0.001, 3.091, -5.832], [-3.106, 4.989, -5.833], [-3.105, 3.09, -5.831], [3.105, 4.988, -5.829], [3.104, 3.088, -5.831], [0.002, 0.017, -5.828], [0.0, 8.063, -5.824], [-1.553, 2.501, -4.931], [4.659, 5.576, -4.931], [1.553, 7.475, -4.931], [1.553, 5.576, -4.931], [1.553, 2.501, -4.931], [-4.659, 5.576, -4.931], [-1.553, 7.475, -4.931], [-1.553, 5.576, -4.931], [1.553, 4.988, -3.138], [1.553, 3.089, -3.138], [-1.553, 4.988, -3.138], [-1.553, 3.089, -3.138], [4.659, 4.988, -3.138], [-1.553, 8.062, -3.138], [-4.659, 4.988, -3.138], [1.553, 8.062, -3.138], [0.0, 2.501, -2.242], [0.0, 0.602, -2.242], [-3.106, 2.501, -2.242], [3.106, 5.576, -2.242], [3.106, 2.501, -2.242], [-3.106, 5.576, -2.242], [0.0, 7.475, -2.242], [0.0, 5.576, -2.242], [3.106, 4.988, -0.448], [3.106, 3.089, -0.448], [0.0, 4.988, -0.448], [0.0, 3.089, -0.448], [0.0, 0.014, -0.448], [0.0, 8.062, -0.448], [-3.106, 4.988, -0.448], [-3.106, 3.089, -0.448], [1.553, 2.501, 0.448], [-4.659, 5.576, 0.448], [-1.553, 2.501, 0.448], [4.659, 5.576, 0.448], [-1.553, 7.475, 0.448], [-1.553, 5.576, 0.448], [1.553, 7.475, 0.448], [1.553, 5.576, 0.448], [4.659, 4.988, 2.242], [-1.553, 8.062, 2.242], [1.553, 4.988, 2.242], [1.553, 3.089, 2.242], [-4.659, 4.988, 2.242], [1.553, 8.062, 2.242], [-1.553, 4.988, 2.242], [-1.553, 3.089, 2.242], [3.106, 2.501, 3.138], [-3.106, 5.576, 3.138], [0.0, 2.501, 3.138], [0.0, 0.602, 3.138], [0.0, 7.475, 3.138], [0.0, 5.576, 3.138], [-3.106, 2.501, 3.138], [3.106, 5.576, 3.138], [0.0, 0.014, 4.931], [0.0, 8.062, 4.931], [3.106, 4.988, 4.931], [3.106, 3.089, 4.931], [-3.106, 4.988, 4.931], [-3.106, 3.089, 4.931], [0.0, 4.988, 4.931], [0.0, 3.089, 4.931], [-1.554, 7.475, 5.833], [-1.554, 5.576, 5.832], [1.555, 2.502, 5.826], [-4.658, 5.574, 5.827], [1.553, 7.475, 5.834], [1.554, 5.578, 5.832], [-1.555, 2.501, 5.829], [4.656, 5.575, 5.832], [-4.656, 4.981, 7.612], [-1.558, 4.987, 7.623], [4.644, 4.982, 7.622], [1.556, 4.991, 7.623], [1.555, 3.096, 7.615], [-1.56, 3.089, 7.625], [-1.561, 8.06, 7.63], [1.551, 8.057, 7.642], [-0.001, 0.609, 8.486], [0.008, 2.503, 8.507], [-0.001, 5.582, 8.519], [-0.013, 7.481, 8.54], [-3.115, 5.577, 8.52], [-3.121, 7.477, 8.542], [3.11, 7.471, 8.544], [3.1, 5.571, 8.548], [-0.003, 10.006, 10.253], [0.003, 4.936, 10.274], [-0.006, 3.063, 10.28], [-3.119, 5.01, 10.303], [3.108, 3.067, 10.325], [3.095, 4.95, 10.341], [-0.027, 8.099, 10.341], [-3.095, 3.1, 10.353], [-1.506, 2.503, 11.242], [-1.596, 7.468, 11.283], [1.536, 7.514, 11.258], [-1.538, 5.522, 11.252], [4.644, 5.556, 11.27], [1.529, 5.562, 11.301], [-4.676, 5.403, 11.343], [1.532, 2.533, 11.661], [-0.135, 9.502, 12.883], [-0.122, 5.66, 12.963], [-3.13, 4.503, 13.114], [3.183, 5.858, 13.174], [-0.695, 2.79, 13.831], [-2.423, 7.711, 14.3], [1.102, 7.698, 15.297], [1.271, 1.043, 15.472], [1.29, 4.372, 15.563], [-1.587, 5.622, 15.968], [4.667, 4.774, 15.963], [-1.976, 2.722, 16.284], [2.804, 2.708, 17.813], [-3.73, 4.419, 18.112], [2.518, 5.978, 18.084], [-0.202, 7.694, 18.307], [-0.264, 4.345, 18.499], [-0.235, 1.078, 18.424], [-2.129, 6.069, 20.416], [-2.19, 2.637, 20.498], [4.094, 4.402, 20.43], [1.188, 6.063, 20.864], [1.302, 2.668, 20.832], [-5.049, 4.425, 20.982]]}}, {"contact_face": "(10-11)", "contact_strains_percent": [4.6, -0.3], "area_angstrom2": 61.8, "formula": "Al75N76Sc36", "electron_barrier_eV": 2.36, "hole_barrier_eV": 3.25, "interface_energy_J_per_m2": 0.66, "rough_electron_barriers_at_the_semiconductors_upper_and_lower_faces_from_the_field_in_its_middle_eV": [2.2, 2.51], "k_mesh": [4, 4, 1], "largest_force_eV_per_angstrom": 0.118, "relaxation_settled": true, "thickest_mixed_layer_angstrom": 2.3, "contact_atoms": 36, "contact_atoms_over_3.6_angstrom_from_the_semiconductors": 18, "structure_from_the_learned_potential": {"lattice_angstrom": [[-6.212, 0.0, 0.0], [-3.106, -9.947, 0.0], [-1.75, 0.497, 40.623]], "species": ["Sc", "Sc", "Sc", "Sc", "Sc", "Sc", "Sc", "Al", "Sc", "Sc", "Sc", "Sc", "Sc", "N", "N", "N", "Al", "Al", "Al", "N", "N", "Al", "Al", "Al", "N", "N", "N", "Al", "N", "N", "N", "Al", "Al", "Al", "Al", "N", "N", "N", "N", "N", "Al", "Al", "Al", "Al", "Al", "N", "Al", "N", "Al", "N", "Al", "N", "Al", "N", "Al", "N", "Al", "N", "Al", "N", "Al", "N", "Al", "N", "Al", "N", "Al", "N", "Al", "N", "Al", "N", "Al", "N", "Al", "N", "Al", "N", "Al", "N", "Al", "N", "Al", "N", "Al", "N", "Al", "N", "Al", "N", "Al", "N", "Al", "N", "Al", "N", "Al", "N", "Al", "N", "Al", "N", "Al", "N", "Al", "N", "Al", "N", "Al", "N", "Al", "N", "Al", "N", "Al", "N", "Al", "N", "Al", "N", "Al", "N", "Al", "N", "Al", "Al", "Al", "Al", "N", "N", "N", "N", "N", "N", "N", "Al", "Al", "Al", "N", "Al", "Al", "Al", "Al", "Al", "N", "N", "N", "N", "Al", "N", "N", "N", "Al", "N", "Al", "Al", "Sc", "N", "Sc", "Al", "Al", "N", "N", "N", "Sc", "Sc", "Sc", "Sc", "Al", "Sc", "Sc", "Sc", "Sc", "Sc", "Sc", "Sc", "Sc", "Sc", "Sc", "Sc", "Sc", "Sc", "Sc", "Sc", "Sc", "Sc", "Sc"], "cartesian_positions_angstrom": [[-5.975, -2.488, -16.294], [-4.82, -6.074, -16.192], [-3.832, -9.278, -16.244], [-7.032, -8.356, -15.831], [-2.883, -1.785, -15.808], [-1.792, -4.989, -15.397], [-4.977, -4.019, -14.053], [-5.182, -9.574, -13.773], [-4.964, -0.606, -13.748], [-3.174, -7.446, -13.456], [-6.248, -6.927, -13.219], [-1.584, -2.248, -12.918], [-3.077, -4.887, -11.45], [-3.114, -6.982, -11.363], [-6.262, -1.878, -11.333], [-3.025, -1.993, -11.256], [-3.073, -0.054, -11.235], [-0.092, 0.033, -11.212], [-6.202, -4.936, -11.172], [-6.23, -6.829, -11.176], [-7.773, -9.404, -10.392], [-4.666, -2.444, -10.384], [-7.785, -7.486, -10.357], [-4.665, -7.455, -10.34], [-4.688, -4.323, -10.311], [-1.492, -4.339, -10.266], [-4.698, -9.352, -10.27], [-1.518, -2.476, -10.194], [-4.663, -1.891, -8.568], [-7.778, -6.887, -8.564], [-4.654, -6.861, -8.553], [-4.663, -0.0, -8.521], [-4.656, -4.96, -8.513], [-7.76, -4.988, -8.488], [-1.562, 0.021, -8.47], [-1.543, -1.87, -8.472], [-3.101, -9.345, -7.631], [-3.104, -4.376, -7.627], [-6.23, -9.344, -7.628], [-6.207, -4.383, -7.616], [-6.216, -7.447, -7.634], [-3.11, -7.45, -7.624], [-3.118, -2.48, -7.613], [-6.194, -2.485, -7.602], [-3.106, -4.961, -5.816], [-3.106, -6.859, -5.842], [-6.21, -4.965, -5.813], [-6.213, -6.862, -5.847], [-3.102, -9.932, -5.817], [-6.206, -1.883, -5.833], [-6.216, -9.931, -5.817], [-3.11, -1.884, -5.838], [-4.659, -7.446, -4.931], [-4.659, -9.345, -4.931], [-7.765, -7.446, -4.931], [-7.765, -9.345, -4.931], [-1.553, -2.472, -4.931], [-1.553, -4.371, -4.931], [-4.659, -2.472, -4.931], [-4.659, -4.371, -4.931], [-1.553, -4.959, -3.138], [-7.765, -6.858, -3.138], [-4.659, -4.959, -3.138], [-4.659, -6.858, -3.138], [-7.765, -9.932, -3.138], [-4.659, -1.885, -3.138], [-4.659, -9.932, -3.138], [-1.553, -1.885, -3.138], [-3.106, -7.446, -2.242], [-3.106, -9.345, -2.242], [-6.212, -7.446, -2.242], [-6.212, -9.345, -2.242], [-6.212, -2.472, -2.242], [-6.212, -4.371, -2.242], [-3.106, -2.472, -2.242], [-3.106, -4.371, -2.242], [-6.212, -4.959, -0.448], [-6.212, -6.858, -0.448], [-3.106, -4.959, -0.448], [-3.106, -6.858, -0.448], [-6.212, -9.932, -0.448], [-3.106, -1.885, -0.448], [-3.106, -9.932, -0.448], [-6.212, -1.885, -0.448], [-7.765, -7.446, 0.448], [-7.765, -9.345, 0.448], [-4.659, -7.446, 0.448], [-4.659, -9.345, 0.448], [-4.659, -2.472, 0.448], [-4.659, -4.371, 0.448], [-1.553, -2.472, 0.448], [-1.553, -4.371, 0.448], [-4.659, -4.959, 2.242], [-4.659, -6.858, 2.242], [-1.553, -4.959, 2.242], [-7.765, -6.858, 2.242], [-4.659, -9.932, 2.242], [-1.553, -1.885, 2.242], [-7.765, -9.932, 2.242], [-4.659, -1.885, 2.242], [-6.212, -7.446, 3.138], [-6.212, -9.345, 3.138], [-3.106, -7.446, 3.138], [-3.106, -9.345, 3.138], [-3.106, -2.472, 3.138], [-3.106, -4.371, 3.138], [-6.212, -2.472, 3.138], [-6.212, -4.371, 3.138], [-3.106, -4.959, 4.931], [-3.106, -6.858, 4.931], [-6.212, -4.959, 4.931], [-6.212, -6.858, 4.931], [-3.106, -9.932, 4.931], [-6.212, -1.885, 4.931], [-6.212, -9.932, 4.931], [-3.106, -1.885, 4.931], [-4.657, -7.442, 5.82], [-4.657, -9.343, 5.82], [-7.766, -7.44, 5.823], [-7.767, -9.341, 5.827], [-1.554, -2.48, 5.82], [-1.555, -4.375, 5.847], [-4.657, -2.475, 5.817], [-4.659, -4.371, 5.841], [-1.543, 0.003, 7.576], [-4.665, 0.012, 7.588], [-4.655, -4.965, 7.618], [-7.772, -4.964, 7.63], [-4.649, -6.857, 7.639], [-4.657, -1.887, 7.639], [-7.769, -6.86, 7.646], [-1.555, -1.897, 7.645], [-6.199, -9.325, 8.451], [-3.114, -9.352, 8.497], [-6.208, -4.4, 8.54], [-6.203, -2.507, 8.506], [-6.204, -7.427, 8.513], [-3.114, -2.483, 8.524], [-3.117, -4.377, 8.557], [-3.105, -7.452, 8.533], [-6.199, -9.879, 10.175], [-6.229, -0.026, 10.236], [-6.194, -5.007, 10.32], [-3.139, -5.007, 10.334], [-6.221, -1.912, 10.329], [-3.103, -6.899, 10.375], [-6.19, -6.909, 10.376], [-3.097, -1.834, 10.386], [-1.544, -2.596, 11.116], [-7.752, -9.417, 11.132], [-1.557, -4.458, 11.148], [-4.676, -4.309, 11.232], [-7.746, -7.504, 11.262], [-4.626, -9.398, 11.292], [-4.682, -2.405, 11.302], [-4.642, -7.464, 11.314], [-2.735, -0.578, 12.724], [-1.8, -2.452, 13.017], [-8.75, -9.523, 13.025], [-1.663, -4.433, 13.052], [-4.791, -4.834, 13.06], [-4.636, -6.725, 13.058], [-4.661, -1.6, 13.136], [-7.846, -7.638, 13.196], [-6.33, -2.354, 14.24], [-6.118, -7.322, 14.296], [-3.006, -6.592, 14.392], [-3.353, -2.681, 14.621], [-4.65, -9.791, 15.143], [-4.91, -4.79, 16.755], [-5.961, -1.476, 17.118], [-3.763, -8.107, 17.166], [-1.765, -4.147, 17.216], [-2.808, -0.706, 17.496], [-6.874, -7.383, 17.504], [-4.028, -2.918, 19.397], [-8.185, -9.503, 19.52], [-3.022, -6.126, 19.478], [-0.984, -2.05, 19.918], [-5.116, -8.624, 19.95], [-6.162, -5.271, 19.831], [-2.259, -4.185, 22.063], [-3.296, -0.867, 21.932], [-7.417, -7.458, 21.934], [-5.373, -3.31, 22.425], [-3.301, -9.899, 22.389], [-4.336, -6.551, 22.413]]}, "structure_relaxed_in_r2scan": {"lattice_angstrom": [[-6.212, 0.0, 0.0], [-3.106, -9.947, 0.0], [-1.757, 0.512, 40.584]], "species": ["Sc", "Sc", "Sc", "Sc", "Sc", "Sc", "Sc", "Al", "Sc", "Sc", "Sc", "Sc", "Sc", "N", "N", "N", "Al", "Al", "Al", "N", "N", "Al", "Al", "Al", "N", "N", "N", "Al", "N", "N", "N", "Al", "Al", "Al", "Al", "N", "N", "N", "N", "N", "Al", "Al", "Al", "Al", "Al", "N", "Al", "N", "Al", "N", "Al", "N", "Al", "N", "Al", "N", "Al", "N", "Al", "N", "Al", "N", "Al", "N", "Al", "N", "Al", "N", "Al", "N", "Al", "N", "Al", "N", "Al", "N", "Al", "N", "Al", "N", "Al", "N", "Al", "N", "Al", "N", "Al", "N", "Al", "N", "Al", "N", "Al", "N", "Al", "N", "Al", "N", "Al", "N", "Al", "N", "Al", "N", "Al", "N", "Al", "N", "Al", "N", "Al", "N", "Al", "N", "Al", "N", "Al", "N", "Al", "N", "Al", "N", "Al", "N", "Al", "Al", "Al", "Al", "N", "N", "N", "N", "N", "N", "N", "Al", "Al", "Al", "N", "Al", "Al", "Al", "Al", "Al", "N", "N", "N", "N", "Al", "N", "N", "N", "Al", "N", "Al", "Al", "Sc", "N", "Sc", "Al", "Al", "N", "N", "N", "Sc", "Sc", "Sc", "Sc", "Al", "Sc", "Sc", "Sc", "Sc", "Sc", "Sc", "Sc", "Sc", "Sc", "Sc", "Sc", "Sc", "Sc", "Sc", "Sc", "Sc", "Sc", "Sc"], "cartesian_positions_angstrom": [[-6.068, -2.332, -16.348], [-4.879, -5.964, -16.197], [-4.003, -9.138, -16.336], [-7.142, -8.141, -15.887], [-2.936, -1.763, -15.801], [-1.865, -4.908, -15.268], [-5.057, -3.88, -14.084], [-5.333, -9.518, -13.839], [-5.039, -0.44, -13.935], [-3.192, -7.512, -13.396], [-6.263, -6.876, -13.218], [-1.645, -2.117, -12.899], [-3.078, -4.857, -11.492], [-3.114, -6.953, -11.339], [-6.27, -1.868, -11.304], [-3.018, -1.973, -11.228], [-3.074, -0.031, -11.246], [-0.048, 0.052, -11.241], [-6.211, -4.91, -11.195], [-6.226, -6.811, -11.18], [-7.751, -9.389, -10.349], [-4.669, -2.431, -10.396], [-7.779, -7.472, -10.368], [-4.663, -7.447, -10.354], [-4.685, -4.315, -10.314], [-1.501, -4.342, -10.258], [-4.68, -9.343, -10.281], [-1.513, -2.477, -10.199], [-4.66, -1.888, -8.555], [-7.774, -6.881, -8.553], [-4.652, -6.854, -8.548], [-4.656, 0.006, -8.528], [-4.655, -4.953, -8.536], [-7.76, -4.985, -8.508], [-1.554, 0.026, -8.496], [-1.541, -1.866, -8.464], [-3.098, -9.342, -7.624], [-3.103, -4.374, -7.626], [-6.218, -9.342, -7.621], [-6.205, -4.381, -7.614], [-6.212, -7.444, -7.643], [-3.108, -7.445, -7.634], [-3.116, -2.477, -7.623], [-6.192, -2.482, -7.61], [-3.107, -4.96, -5.83], [-3.106, -6.859, -5.836], [-6.21, -4.965, -5.825], [-6.212, -6.862, -5.84], [-3.103, -9.931, -5.829], [-6.206, -1.883, -5.826], [-6.214, -9.931, -5.828], [-3.11, -1.884, -5.831], [-4.659, -7.446, -4.931], [-4.659, -9.345, -4.931], [-7.765, -7.446, -4.931], [-7.765, -9.345, -4.931], [-1.553, -2.472, -4.931], [-1.553, -4.371, -4.931], [-4.659, -2.472, -4.931], [-4.659, -4.371, -4.931], [-1.553, -4.959, -3.138], [-7.765, -6.858, -3.138], [-4.659, -4.959, -3.138], [-4.659, -6.858, -3.138], [-7.765, -9.932, -3.138], [-4.659, -1.885, -3.138], [-4.659, -9.932, -3.138], [-1.553, -1.885, -3.138], [-3.106, -7.446, -2.242], [-3.106, -9.345, -2.242], [-6.212, -7.446, -2.242], [-6.212, -9.345, -2.242], [-6.212, -2.472, -2.242], [-6.212, -4.371, -2.242], [-3.106, -2.472, -2.242], [-3.106, -4.371, -2.242], [-6.212, -4.959, -0.448], [-6.212, -6.858, -0.448], [-3.106, -4.959, -0.448], [-3.106, -6.858, -0.448], [-6.212, -9.932, -0.448], [-3.106, -1.885, -0.448], [-3.106, -9.932, -0.448], [-6.212, -1.885, -0.448], [-7.765, -7.446, 0.448], [-7.765, -9.345, 0.448], [-4.659, -7.446, 0.448], [-4.659, -9.345, 0.448], [-4.659, -2.472, 0.448], [-4.659, -4.371, 0.448], [-1.553, -2.472, 0.448], [-1.553, -4.371, 0.448], [-4.659, -4.959, 2.242], [-4.659, -6.858, 2.242], [-1.553, -4.959, 2.242], [-7.765, -6.858, 2.242], [-4.659, -9.932, 2.242], [-1.553, -1.885, 2.242], [-7.765, -9.932, 2.242], [-4.659, -1.885, 2.242], [-6.212, -7.446, 3.138], [-6.212, -9.345, 3.138], [-3.106, -7.446, 3.138], [-3.106, -9.345, 3.138], [-3.106, -2.472, 3.138], [-3.106, -4.371, 3.138], [-6.212, -2.472, 3.138], [-6.212, -4.371, 3.138], [-3.106, -4.959, 4.931], [-3.106, -6.858, 4.931], [-6.212, -4.959, 4.931], [-6.212, -6.858, 4.931], [-3.106, -9.932, 4.931], [-6.212, -1.885, 4.931], [-6.212, -9.932, 4.931], [-3.106, -1.885, 4.931], [-4.656, -7.448, 5.832], [-4.656, -9.348, 5.825], [-7.765, -7.444, 5.835], [-7.768, -9.345, 5.825], [-1.552, -2.479, 5.832], [-1.553, -4.376, 5.838], [-4.656, -2.476, 5.827], [-4.656, -4.373, 5.831], [-1.539, 0.001, 7.605], [-4.665, 0.009, 7.605], [-4.644, -4.97, 7.618], [-7.76, -4.969, 7.634], [-4.644, -6.866, 7.635], [-4.641, -1.891, 7.632], [-7.763, -6.867, 7.641], [-1.538, -1.901, 7.64], [-6.207, -9.34, 8.46], [-3.105, -9.365, 8.518], [-6.192, -4.394, 8.518], [-6.182, -2.496, 8.526], [-6.2, -7.444, 8.532], [-3.097, -2.487, 8.537], [-3.103, -4.383, 8.539], [-3.1, -7.466, 8.551], [-6.22, -9.89, 10.212], [-6.223, -0.012, 10.313], [-6.159, -5.017, 10.304], [-3.118, -5.019, 10.33], [-6.176, -1.906, 10.331], [-3.097, -6.907, 10.362], [-6.182, -6.909, 10.356], [-3.052, -1.854, 10.359], [-1.495, -2.632, 11.095], [-7.75, -9.407, 11.176], [-1.524, -4.482, 11.11], [-4.643, -4.307, 11.201], [-7.743, -7.507, 11.274], [-4.674, -9.376, 11.21], [-4.617, -2.403, 11.304], [-4.635, -7.477, 11.316], [-2.401, -0.59, 12.76], [-1.619, -2.504, 12.992], [-8.261, -9.574, 13.281], [-1.511, -4.502, 13.005], [-4.774, -4.818, 13.027], [-4.632, -6.689, 13.028], [-4.474, -1.704, 13.13], [-7.801, -7.474, 13.171], [-6.18, -2.467, 14.234], [-6.093, -7.25, 14.3], [-3.022, -6.59, 14.348], [-3.202, -2.787, 14.513], [-4.371, -9.66, 15.11], [-5.159, -4.673, 16.697], [-6.24, -1.419, 17.155], [-4.146, -7.803, 17.206], [-1.972, -3.972, 17.4], [-3.005, -0.535, 17.289], [-7.175, -7.161, 17.588], [-4.186, -2.713, 19.362], [-8.337, -9.378, 19.441], [-3.187, -5.954, 19.528], [-1.178, -1.906, 19.986], [-5.247, -8.561, 19.929], [-6.255, -5.094, 19.785], [-2.42, -4.084, 22.094], [-3.477, -0.728, 21.905], [-7.543, -7.305, 21.819], [-5.467, -3.192, 22.391], [-3.385, -9.74, 22.389], [-4.479, -6.451, 22.381]]}}], "notes_on_the_results": {"notes": ["in all of its cells the two crystals have mixed, so the interface isn't abrupt: the barrier there is that of the mixed layer found, and not of the contact's own crystal and face, and the interface energy includes the heat of that reaction, as far as this thin cell and short search let it go", "the search could add or remove atoms at the chemical potentials given, as if from a reservoir, and the interface energy includes what that gained; had the two crystals been their only source, with pure elements left over, the same cells would give 0.50 J/m², or less if those elements reacted in turn"]}, "run_times": ["structure search with the learned potential PET-MAD, 3 runs (95 to 187 atoms): 517 to 1,246 s each on 16 vCPUs (AMD EPYC).", "r²SCAN relaxation in our DFT code, 3 runs (95 to 187 atoms): 137 to 290 s each on 16 vCPUs (AMD EPYC).", "r²SCAN single point in our DFT code (95 atoms): 392 s on 16 vCPUs (AMD EPYC).", "r²SCAN single point in our DFT code, 2 runs (179 to 187 atoms): 224 to 494 s each on 16 vCPUs (Intel Xeon)."]}